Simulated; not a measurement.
{"formula": "TlIn3S5", "space_group": "C2/m", "property": "spin–orbit splittings at the band edges", "method": {"name": "r²SCAN with spin–orbit coupling", "program": "dft", "known_error": "In our tests on 11 semiconductors with no atom heavier than tellurium, r²SCAN's split-off energies were typically 5% under the measured ones (in Carrier and Wei, arXiv:cond-mat/0403409), while its gaps are usually too narrow, and its spin splittings have had only one test against measurement (Sakano et al., arXiv:1205.3005)."}, "notes": ["The bands, and so the gap, were made self-consistent with spin–orbit coupling, with no atom moved.", "The crystal has an inversion, which with time reversal keeps every level twofold, so no band's spins are split.", "Coordinates of k are in the reciprocal axes of the conventional cell.", "The remaining notes are on the crystal's structure and ground state.", "The gap in r²SCAN is typically 20 to 30% too narrow, by our tests."], "structure": {"cell": {"a": 20.585, "b": 3.86, "c": 12.926, "beta": 121.52}, "sites": [["Tl", "4i", 0.2372, 0, 0.2987], ["In", "2a", 0, 0, 0], ["In", "2c", 0, 0, 0.5], ["In", "4i", 0.3374, 0, 0.0986], ["In", "4i", 0.4537, 0, 0.6947], ["S", "4i", 0.0725, 0, 0.8894], ["S", "4i", 0.113, 0, 0.4498], ["S", "4i", 0.239, 0, 0.8709], ["S", "4i", 0.4128, 0, 0.8442], ["S", "4i", 0.4357, 0, 0.3435]], "relaxed_in": "r²SCAN", "starting_structure": "a measured one from the Crystallography Open Database"}, "values": {"r²SCAN_gap_without_the_coupling_eV": 2.13, "r²SCAN_gap_with_the_coupling_eV": 2.1, "valence_top_at": "near k = (0, 0.06, 0.5)", "conduction_bottom_at": "Γ", "valence_spin_splitting_meV": 0, "valence_spin_splitting_coefficient_α_eV_Å": 0, "conduction_spin_splitting_meV": 0, "conduction_spin_splitting_coefficient_α_eV_Å": 0}, "ground_state": {"method": "r²SCAN", "program": "dft", "energy_above_hull_meV_per_atom": 0, "magnetic_order": "none"}, "notes_on_the_results": {"notes": ["Without the coupling, neither edge is a threefold level that lies clear of the other bands, so no split-off energy is given."]}, "run_times": {"this_property": ["r²SCAN+SOC single point with band energies (18 atoms, 24 k-points, with a search for the band edges over many further k-points): 24 s on 16 vCPUs (AMD EPYC)."]}}